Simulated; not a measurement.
{"formula": "SrCaMgSbAs", "space_group": "Cmc2_1", "property": "effective masses", "method": {"name": "r²SCAN+rVV10 without spin–orbit coupling or phonons, as the bare bands' conductivity masses, averaged over each edge's carriers at 300 K", "program": "The DFT code and BoltzTraP2 26.3.1", "known_error": "In our tests against HSE06 with spin–orbit coupling, r²SCAN's mean masses were 8% off for the electrons of 12 semiconductors and 13% off for the holes of nine, which were mostly too light."}, "notes": ["A carrier's mass is the harmonic mean over directions.", "The distance to the next band is the least at one k-point, among the states within 0.1 eV of the edge.", "Spin–orbit coupling on its heavy atoms can change the masses markedly.", "Coordinates of k are in the reciprocal axes of the conventional cell.", "The remaining notes are on the crystal's structure and ground state.", "Without spin–orbit coupling, a narrow gap in r²SCAN+rVV10 of a compound of Sb, Te, Hg or Tl can be too wide as well as too narrow."], "structure": {"cell": {"a": 4.539, "b": 17.746, "c": 7.073}, "sites": [["Sr", "4a", 0, 0.1913, 0], ["Ca", "4a", 0, 0.0207, 0.2808], ["Mg", "4a", 0, 0.4074, 0.1216], ["Sb", "4a", 0, 0.1713, 0.5107], ["As", "4a", 0, 0.4444, 0.4954]], "relaxed_in": "r²SCAN+rVV10", "starting_structure": "a calculated one from the Open Quantum Materials Database"}, "values": {"electron_mass_mₑ": 0.35, "electron_masses_by_direction_mₑ": {"along a": 0.16, "along c": 0.76, "along b": 0.9}, "electron_density_of_states_mass_mₑ": 0.47, "effective_density_of_conduction_states_at_300_K_per_cm3": 8e+18, "conduction_bottom_at": "zone-boundary point k = (0, 1, 0)", "distance_to_the_next_conduction_band_eV": 1.28, "hole_mass_mₑ": 0.38, "hole_masses_by_direction_mₑ": {"along c": 0.19, "along b": 0.59, "along a": 1.1}, "hole_density_of_states_mass_mₑ": 0.51, "effective_density_of_valence_states_at_300_K_per_cm3": 9.1e+18, "valence_top_at": "Γ", "distance_to_the_next_valence_band_eV": 0.13}, "ground_state": {"method": "r²SCAN+rVV10", "program": "dft", "energy_above_hull_meV_per_atom": 0, "magnetic_order": "none"}, "run_times": {"this_property": ["r²SCAN+rVV10 single point with band energies, 6 runs (10 atoms, 120 k-points): from 12 s (bands at 42 k-points) to 25 s (bands at 215 k-points) on 16 vCPUs (AMD EPYC), summing to 2.1 min.", "BoltzTraP2, band interpolation and Boltzmann transport (10 atoms, 4 bands, 601 irreducible k-points): 17 s on 4 vCPUs (Intel Xeon).", "Together these used 34 vCPU-minutes."]}}